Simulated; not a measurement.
{"formula": "Ca3Pd20Si6", "space_group": "Fm-3m", "property": "electric field gradients and quadrupole couplings", "method": {"name": "r²SCAN", "program": "our DFT code", "known_error": "In our tests on 74 crystals, 83 quadrupole couplings of various elements lay typically 10% from the measured ones, and within 25% four times in five, though small ones can be far off."}, "notes": ["The gradients are for atoms at rest. Vzz is the tensor's principal value of largest size. A coupling is the size of eQVzz/h, for the isotope's tabulated quadrupole moment Q (Stone, IAEA, INDC(NDS)-0833, 2021). A site's number counts its element's sites in the structure's order."], "caution": "Some of these results are doubtful; see the notes after them.", "structure": {"cell": {"a": 12.225}, "sites": [["Ca", "4a", 0, 0, 0], ["Ca", "8c", 0.25, 0.25, 0.25], ["Pd", "32f", 0.3848, 0.3848, 0.3848], ["Pd", "48h", 0, 0.1727, 0.1727], ["Si", "24e", 0.2675, 0, 0]], "relaxed_in": "r²SCAN", "starting_structure": "a calculated one from the Alexandria database"}, "values": {"sites": {"Ca1": {"Vzz_1e21_V_per_m2": 0.0}, "Ca2": {"Vzz_1e21_V_per_m2": 0.0}, "Pd1": {"Vzz_1e21_V_per_m2": 3.88, "asymmetry": 0.0, "Vzz_axis": "along ⟨111⟩", "isotope": "105Pd", "quadrupole_coupling_size_MHz": 62.0, "highest_NQR_line_MHz": 18.6}, "Pd2": {"Vzz_1e21_V_per_m2": -1.26, "asymmetry": 0.6, "Vzz_axis": "along ⟨100⟩", "isotope": "105Pd", "quadrupole_coupling_size_MHz": 20.1, "highest_NQR_line_MHz": 5.68}, "Si": {"Vzz_1e21_V_per_m2": 1.55, "asymmetry": 0.0}}}, "ground_state": {"method": "r²SCAN", "program": "our DFT code", "energy_above_hull_meV_per_atom": 0, "magnetic_order": "none"}, "notes_on_the_results": {"notes": ["At Pd1, a coarser mesh of k-points changes the gradient by 8%.", "At Pd2, a coarser mesh of k-points changes the gradient by 21%.", "By Löwdin's projections, Pd1's d orbitals hold 9.33 electrons, and dxy + dx²−y² − (dxz + dyz)/2 − dz² is −0.14, with z along the axis of Vzz; Pd2's d orbitals hold 9.38 electrons, and dxy + dx²−y² − (dxz + dyz)/2 − dz² is −0.12, with z along the axis of Vzz. These counts move charge from anions to cations, so they compare only between sites with like neighbours, and to about 0.03 electron. A positive imbalance makes Vzz more positive, but uneven p orbitals, which aren't counted, often outweigh it.", "The gradient at Pd1 and Pd2 is what is left of large parts that cancel. In our repeats of gradients over 0.3 × 10²¹ V/m² that passed our other checks, our DFT code's and VASP's sizes differed by over a quarter at 3 of 36 sites of Pd and 12 of 55 of Pt.", "At Si, a coarser mesh of k-points may change the gradient by up to a quarter, or by 0.04 × 10²¹ V/m² where it is small."]}, "run_times": {"this_property": ["Our DFT code, r²SCAN single point with electric field gradients (29 atoms, 6×6×6 k-mesh): 16 s on 16 vCPUs (Intel Xeon).", "Our DFT code, r²SCAN single point with electric field gradients (29 atoms, 5×5×5 k-mesh): 32 s on 4 vCPUs (Intel Xeon).", "Our DFT code, r²SCAN single point (29 atoms, 6×6×6 k-mesh): 21 s on 16 vCPUs (Intel Xeon).", "Together these used 12 vCPU-minutes."]}}